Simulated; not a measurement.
{"material": "Ge/In₀.₄₃₇₅Ga₀.₅₆₂₅As₀.₁₂₅P₀.₈₇₅ on Ge(110)", "family": "junctions between semiconductors of different families", "design": {"substrate": "Ge", "face": "110", "first": "Ge", "second": "In0.4375Ga0.5625As0.125P0.875"}, "junction": "Ge/In₀.₄₃₇₅Ga₀.₅₆₂₅As₀.₁₂₅P₀.₈₇₅ on Ge(110)", "substrate": "Ge", "face": "110", "method": "VASP. Each layer is strained to the substrate's lattice and relaxed in r²SCAN+rVV10. Its band edges are HSE06's, plus the shift that spin–orbit coupling gives the valence edge in r²SCAN. A superlattice of the two, relaxed in r²SCAN, lines them up. An alloy's conduction edge is the centre of its lowest unfolded valley. Its valence edge comes from the centre of its cell's three top levels, split again by the standard three-band formula, with its parents' calculated splitting under this strain and the cell's own strength of spin–orbit coupling.", "check_against_measurements": {"summary": "Against 14 measured junctions between families, the barrier for holes missed by 0.38 eV on average and by up to 0.75. Ten have germanium or its tin alloy as one side, six of them from one laboratory, and all ten steps came out too large in size. Only two join a III–V to a II–VI, and both came out about 0.2 eV too small. The other two, with silicon and copper chloride, came out 0.6 eV too small, and silicon-rich layers were left out of these rules after that was seen. Ten were measured on (001), where the offset depends on the interface's make-up, and all were calculated on (110). Barriers for electrons missed by 0.34 on average, their changes were no better than predicting none, and the gaps weren't scored.", "properties": {"barrier for holes": {"bar": "missed, with values 0.38 eV off on average against a bar of 0.34, though its error in a change is 0.17 where predicting no change has 0.49", "least_change_taken_as_resolved": "0.65 eV"}}, "failed": {"barrier for electrons": "an error in a change of 0.34 eV, against a bar of 0.17 and 0.33 for predicting no change"}}, "limits": "The atoms are at rest and the interfaces abrupt. Each layer is taken as coherent and uniform, whether or not it could be grown so. This method's gaps are mostly too small, by up to about 0.3 eV in cubic III–V compounds, 0.5 in cubic II–VI ones and 0.9 in ZnO, so it can close a narrow gap that is really open. Real interfaces between families mix and dope each other, which is left out. Against the centre of the top levels in cells of 256 atoms, in r²SCAN without spin–orbit coupling, an alloy's valence edge was mostly within 0.04 eV, but up to 0.12 too low in alloys of very unlike anions, whose highest, partly localised level lay up to 0.18 above it. The small cell also mixes the valleys, so the conduction edge can lie 0.3 eV above the cell's lowest level, and is then uncertain by about 0.1.", "definition": "A barrier is the step in energy that a carrier meets in passing from the first layer into the second, as the mean of the superlattice's two interfaces. For electrons it is the second layer's conduction edge less the first's, and for holes the first layer's valence edge less the second's.", "barriers_eV": {"HSE06": {"electrons": 0.178, "holes": 0.867}, "HSE06 with spin–orbit coupling": {"electrons": 0.178, "holes": 0.921}}, "alignment_as_calculated": "of type I, with both carriers in the first layer, though its smaller barrier is near enough to zero for the method's error to change the type", "first_layer": {"material": "Ge", "cell": "four atoms", "unstrained_a_by_Vegards_law_A": 5.65, "mean_strain_in_plane_percent": 0.0, "strain_along_growth_axis_percent": -0.0, "mean_tensile_stress_in_plane_GPa": -0.1, "mean_bond_lengths_A": {"Ge–Ge": 2.447}, "band_gap_eV": {"HSE06": 0.812, "HSE06 with spin–orbit coupling": 0.716}, "HSE06_valleys_above_conduction_edge_eV": {"L": [-0.0, -0.0, 0.0, 0.0], "Γ": [0.09], "Δ": [0.24, 0.24, 0.24], "X": [0.44, 0.44, 0.44]}, "r2SCAN_splitting_of_top_two_valence_bands_eV": 0.0, "structure_before_relaxing": {"cell_A": [[3.995, 0.0, 0.0], [0.0, 5.65, 0.0], [0.0, 0.0, 3.995]], "symbols": ["Ge", "Ge", "Ge", "Ge"], "positions_A": [[0.0, 0.0, 0.999], [0.0, 1.412, 2.996], [1.998, 2.825, 2.996], [1.998, 4.238, 0.999]]}, "structure_after_relaxing": {"cell_A": [[3.995, 0.0, 0.0], [0.0, 5.65, 0.0], [0.0, 0.0, 3.995]], "symbols": ["Ge", "Ge", "Ge", "Ge"], "positions_A": [[0.0, 0.0, 0.999], [0.0, 1.412, 2.996], [1.998, 2.825, 2.996], [1.998, 4.238, 0.999]]}}, "second_layer": {"material": "In0.4375Ga0.5625As0.125P0.875", "cell": "one special quasirandom structure of 32 atoms", "unstrained_a_by_Vegards_law_A": 5.658, "mean_strain_in_plane_percent": -0.14, "strain_along_growth_axis_percent": -0.0, "mean_tensile_stress_in_plane_GPa": -0.2, "mean_bond_lengths_A": {"Ga–As": 2.431, "Ga–P": 2.378, "In–As": 2.592, "In–P": 2.527}, "band_gap_eV": {"HSE06": 1.857, "HSE06 with spin–orbit coupling": 1.815}, "HSE06_valleys_above_conduction_edge_eV": {"Γ": [0.0], "X": [0.39, 0.39, 0.27], "Δ": [0.41, 0.41, 0.28], "L": [0.31, 0.34, 0.29, 0.31]}, "splitting_of_top_two_valence_bands_from_its_parents_under_this_strain_eV": 0.011, "small_cells_own_highest_level_above_the_valence_edge_eV": 0.026, "structure_before_relaxing": {"cell_A": [[7.99, 0.0, 0.0], [0.0, 11.3, 0.0], [0.0, 0.0, 8.008]], "symbols": ["In", "P", "In", "P", "In", "P", "In", "P", "In", "P", "In", "P", "Ga", "P", "Ga", "As", "Ga", "As", "In", "P", "Ga", "P", "Ga", "P", "Ga", "P", "Ga", "P", "Ga", "P", "Ga", "P"], "positions_A": [[0.0, 0.0, 1.001], [0.0, 1.412, 3.003], [1.998, 2.825, 3.003], [1.998, 4.238, 1.001], [0.0, 0.0, 5.005], [0.0, 1.412, 7.007], [1.998, 2.825, 7.007], [1.998, 4.238, 5.005], [0.0, 5.65, 1.001], [0.0, 7.062, 3.003], [1.998, 8.475, 3.003], [1.998, 9.888, 1.001], [0.0, 5.65, 5.005], [0.0, 7.062, 7.007], [1.998, 8.475, 7.007], [1.998, 9.888, 5.005], [3.995, 0.0, 1.001], [3.995, 1.412, 3.003], [5.993, 2.825, 3.003], [5.993, 4.238, 1.001], [3.995, 0.0, 5.005], [3.995, 1.412, 7.007], [5.993, 2.825, 7.007], [5.993, 4.238, 5.005], [3.995, 5.65, 1.001], [3.995, 7.062, 3.003], [5.993, 8.475, 3.003], [5.993, 9.888, 1.001], [3.995, 5.65, 5.005], [3.995, 7.062, 7.007], [5.993, 8.475, 7.007], [5.993, 9.888, 5.005]]}, "structure_after_relaxing": {"cell_A": [[7.99, 0.0, 0.0], [0.0, 11.3, 0.0], [0.0, 0.0, 8.001]], "symbols": ["In", "P", "In", "P", "In", "P", "In", "P", "In", "P", "In", "P", "Ga", "P", "Ga", "As", "Ga", "As", "In", "P", "Ga", "P", "Ga", "P", "Ga", "P", "Ga", "P", "Ga", "P", "Ga", "P"], "positions_A": [[-0.033, -0.051, 0.957], [0.0, 1.427, 2.987], [2.026, 2.894, 3.026], [2.106, 4.366, 0.993], [-0.084, -0.009, 5.036], [-0.108, 1.547, 7.008], [2.058, 2.856, 6.98], [1.996, 4.457, 5.014], [-0.042, 5.7, 0.966], [-0.118, 7.076, 3.094], [2.042, 8.414, 2.973], [2.085, 9.847, 0.881], [-0.042, 5.728, 5.048], [-0.008, 7.182, 6.921], [2.04, 8.408, 7.023], [2.085, 9.876, 5.111], [4.04, -0.108, 0.916], [4.006, 1.213, 2.998], [5.971, 2.899, 3.016], [5.885, 4.246, 0.885], [4.074, -0.062, 5.074], [4.115, 1.334, 6.992], [5.941, 2.862, 6.988], [5.978, 4.337, 5.118], [4.04, 5.689, 0.967], [4.108, 6.947, 2.995], [5.938, 8.434, 3.018], [5.913, 9.735, 0.993], [4.023, 5.704, 5.035], [4.005, 7.053, 7.009], [5.951, 8.436, 6.987], [5.894, 9.759, 5.009]]}}, "superlattice_before_relaxing": {"cell_A": [[7.99, 0.0, 0.0], [0.0, 11.3, 0.0], [0.0, 0.0, 31.983]], "symbols": ["Ge", "Ge", "Ge", "Ge", "Ge", "Ge", "Ge", "Ge", "Ge", "Ge", "Ge", "Ge", "Ge", "Ge", "Ge", "Ge", "Ge", "Ge", "Ge", "Ge", "Ge", "Ge", "Ge", "Ge", "Ge", "Ge", "Ge", "Ge", "Ge", "Ge", "Ge", "Ge", "Ge", "Ge", "Ge", "Ge", "Ge", "Ge", "Ge", "Ge", "Ge", "Ge", "Ge", "Ge", "Ge", "Ge", "Ge", "Ge", "Ge", "Ge", "Ge", "Ge", "Ge", "Ge", "Ge", "Ge", "Ge", "Ge", "Ge", "Ge", "Ge", "Ge", "Ge", "Ge", "In", "P", "In", "P", "In", "P", "In", "P", "In", "P", "In", "P", "Ga", "P", "Ga", "As", "Ga", "As", "In", "P", "Ga", "P", "Ga", "P", "Ga", "P", "Ga", "P", "Ga", "P", "Ga", "P", "In", "P", "In", "P", "In", "P", "In", "P", "In", "P", "In", "P", "Ga", "P", "Ga", "As", "Ga", "As", "In", "P", "Ga", "P", "Ga", "P", "Ga", "P", "Ga", "P", "Ga", "P", "Ga", "P"], "positions_A": [[7.99, 0.0, 0.999], [7.99, 1.412, 2.996], [1.998, 2.825, 2.996], [1.998, 4.238, 0.999], [7.99, 0.0, 4.994], [7.99, 1.412, 6.992], [1.998, 2.825, 6.992], [1.998, 4.238, 4.994], [7.99, 0.0, 8.989], [7.99, 1.412, 10.987], [1.998, 2.825, 10.987], [1.998, 4.238, 8.989], [7.99, 0.0, 12.984], [7.99, 1.412, 14.982], [1.998, 2.825, 14.982], [1.998, 4.238, 12.984], [7.99, 5.65, 0.999], [7.99, 7.062, 2.996], [1.998, 8.475, 2.996], [1.998, 9.888, 0.999], [7.99, 5.65, 4.994], [7.99, 7.062, 6.992], [1.998, 8.475, 6.992], [1.998, 9.888, 4.994], [7.99, 5.65, 8.989], [7.99, 7.062, 10.987], [1.998, 8.475, 10.987], [1.998, 9.888, 8.989], [7.99, 5.65, 12.984], [7.99, 7.062, 14.982], [1.998, 8.475, 14.982], [1.998, 9.888, 12.984], [3.995, 0.0, 0.999], [3.995, 1.412, 2.996], [5.993, 2.825, 2.996], [5.993, 4.238, 0.999], [3.995, 0.0, 4.994], [3.995, 1.412, 6.992], [5.993, 2.825, 6.992], [5.993, 4.238, 4.994], [3.995, 0.0, 8.989], [3.995, 1.412, 10.987], [5.993, 2.825, 10.987], [5.993, 4.238, 8.989], [3.995, 0.0, 12.984], [3.995, 1.412, 14.982], [5.993, 2.825, 14.982], [5.993, 4.238, 12.984], [3.995, 5.65, 0.999], [3.995, 7.062, 2.996], [5.993, 8.475, 2.996], [5.993, 9.888, 0.999], [3.995, 5.65, 4.994], [3.995, 7.062, 6.992], [5.993, 8.475, 6.992], [5.993, 9.888, 4.994], [3.995, 5.65, 8.989], [3.995, 7.062, 10.987], [5.993, 8.475, 10.987], [5.993, 9.888, 8.989], [3.995, 5.65, 12.984], [3.995, 7.062, 14.982], [5.993, 8.475, 14.982], [5.993, 9.888, 12.984], [7.957, 11.249, 16.937], [0.0, 1.427, 18.968], [2.026, 2.894, 19.006], [2.106, 4.366, 16.974], [7.906, 11.291, 21.016], [7.882, 1.547, 22.989], [2.058, 2.856, 22.961], [1.996, 4.457, 20.995], [7.948, 5.7, 16.947], [7.873, 7.076, 19.074], [2.042, 8.414, 18.954], [2.085, 9.847, 16.862], [7.948, 5.728, 21.029], [7.982, 7.182, 22.902], [2.04, 8.408, 23.003], [2.085, 9.876, 21.092], [4.04, 11.192, 16.897], [4.006, 1.213, 18.978], [5.971, 2.899, 18.996], [5.885, 4.246, 16.866], [4.074, 11.238, 21.055], [4.115, 1.334, 22.973], [5.941, 2.862, 22.969], [5.978, 4.337, 21.098], [4.04, 5.689, 16.948], [4.108, 6.947, 18.976], [5.938, 8.434, 18.999], [5.913, 9.735, 16.974], [4.023, 5.704, 21.016], [4.005, 7.053, 22.989], [5.951, 8.436, 22.968], [5.894, 9.759, 20.989], [7.957, 11.249, 24.939], [0.0, 1.427, 26.969], [2.026, 2.894, 27.008], [2.106, 4.366, 24.975], [7.906, 11.291, 29.018], [7.882, 1.547, 30.99], [2.058, 2.856, 30.962], [1.996, 4.457, 28.996], [7.948, 5.7, 24.948], [7.873, 7.076, 27.076], [2.042, 8.414, 26.955], [2.085, 9.847, 24.863], [7.948, 5.728, 29.03], [7.982, 7.182, 30.903], [2.04, 8.408, 31.005], [2.085, 9.876, 29.093], [4.04, 11.192, 24.898], [4.006, 1.213, 26.98], [5.971, 2.899, 26.998], [5.885, 4.246, 24.867], [4.074, 11.238, 29.056], [4.115, 1.334, 30.974], [5.941, 2.862, 30.97], [5.978, 4.337, 29.1], [4.04, 5.689, 24.949], [4.108, 6.947, 26.977], [5.938, 8.434, 27.0], [5.913, 9.735, 24.975], [4.023, 5.704, 29.017], [4.005, 7.053, 30.99], [5.951, 8.436, 30.969], [5.894, 9.759, 28.991]]}, "superlattice_after_relaxing": {"cell_A": [[7.99, 0.0, 0.0], [0.0, 11.3, 0.0], [0.0, 0.0, 31.983]], "symbols": ["Ge", "Ge", "Ge", "Ge", "Ge", "Ge", "Ge", "Ge", "Ge", "Ge", "Ge", "Ge", "Ge", "Ge", "Ge", "Ge", "Ge", "Ge", "Ge", "Ge", "Ge", "Ge", "Ge", "Ge", "Ge", "Ge", "Ge", "Ge", "Ge", "Ge", "Ge", "Ge", "Ge", "Ge", "Ge", "Ge", "Ge", "Ge", "Ge", "Ge", "Ge", "Ge", "Ge", "Ge", "Ge", "Ge", "Ge", "Ge", "Ge", "Ge", "Ge", "Ge", "Ge", "Ge", "Ge", "Ge", "Ge", "Ge", "Ge", "Ge", "Ge", "Ge", "Ge", "Ge", "In", "P", "In", "P", "In", "P", "In", "P", "In", "P", "In", "P", "Ga", "P", "Ga", "As", "Ga", "As", "In", "P", "Ga", "P", "Ga", "P", "Ga", "P", "Ga", "P", "Ga", "P", "Ga", "P", "In", "P", "In", "P", "In", "P", "In", "P", "In", "P", "In", "P", "Ga", "P", "Ga", "As", "Ga", "As", "In", "P", "Ga", "P", "Ga", "P", "Ga", "P", "Ga", "P", "Ga", "P", "Ga", "P"], "positions_A": [[7.968, 0.054, 0.992], [7.987, 1.53, 2.96], [1.994, 2.954, 3.007], [2.004, 4.366, 1.032], [7.991, 0.132, 4.969], [7.99, 1.546, 6.963], [2.0, 2.954, 7.002], [1.997, 4.353, 5.004], [7.991, 0.124, 8.95], [7.993, 1.535, 10.941], [1.997, 2.954, 10.985], [2.0, 4.372, 8.993], [7.996, 0.148, 12.946], [7.991, 1.541, 14.942], [2.044, 2.892, 14.963], [2.016, 4.361, 12.991], [7.964, 5.73, 0.981], [7.982, 7.201, 2.951], [1.991, 8.624, 2.987], [1.993, 9.938, 0.93], [7.99, 5.77, 4.946], [7.989, 7.187, 6.947], [1.999, 8.598, 6.982], [1.993, 10.013, 4.992], [7.99, 5.781, 8.949], [7.994, 7.177, 10.954], [1.994, 8.603, 10.981], [1.998, 10.011, 8.979], [7.997, 5.775, 12.959], [7.998, 7.206, 14.931], [2.036, 8.553, 14.916], [2.011, 10.036, 12.968], [4.011, 0.052, 0.941], [3.992, 1.531, 2.928], [5.989, 2.948, 2.986], [5.975, 4.291, 0.955], [3.99, 0.127, 4.947], [3.995, 1.537, 6.956], [5.99, 2.955, 6.983], [5.989, 4.358, 4.981], [3.998, 0.124, 8.96], [4.0, 1.55, 10.952], [6.0, 2.955, 10.976], [5.993, 4.37, 8.979], [3.998, 0.148, 12.951], [4.01, 1.414, 15.036], [5.959, 2.89, 14.934], [5.985, 4.371, 12.977], [4.011, 5.745, 0.996], [3.998, 7.216, 2.961], [5.993, 8.62, 2.988], [5.99, 9.909, 0.914], [3.992, 5.773, 4.95], [3.996, 7.185, 6.957], [5.991, 8.602, 6.983], [5.993, 10.023, 4.988], [3.998, 5.786, 8.967], [3.998, 7.2, 10.967], [6.003, 8.603, 11.01], [5.996, 10.008, 8.993], [3.998, 5.786, 12.959], [3.999, 7.1, 15.013], [5.966, 8.547, 14.98], [5.989, 10.038, 13.012], [7.965, 11.207, 16.943], [-0.005, 1.319, 19.016], [2.026, 2.769, 18.994], [2.096, 4.203, 16.908], [7.905, 11.16, 21.046], [7.879, 1.416, 23.021], [2.053, 2.727, 22.952], [1.993, 4.333, 20.986], [7.975, 5.624, 16.967], [7.873, 6.94, 19.124], [2.039, 8.271, 18.962], [2.081, 9.78, 16.907], [7.946, 5.605, 21.074], [7.983, 7.054, 22.945], [2.038, 8.287, 23.016], [2.086, 9.748, 21.095], [4.022, 11.143, 16.949], [4.006, 1.104, 19.051], [5.968, 2.784, 19.015], [5.901, 4.175, 16.891], [4.077, 11.111, 21.103], [4.114, 1.212, 23.007], [5.943, 2.737, 22.987], [5.976, 4.216, 21.122], [4.018, 5.595, 16.953], [4.096, 6.798, 19.013], [5.931, 8.288, 19.016], [5.913, 9.696, 17.049], [4.018, 5.579, 21.056], [4.002, 6.933, 23.017], [5.952, 8.31, 22.981], [5.891, 9.626, 21.003], [7.958, 11.133, 24.981], [0.001, 1.308, 27.02], [2.032, 2.768, 27.007], [2.107, 4.233, 24.969], [7.907, 11.148, 29.055], [7.886, 1.392, 31.052], [2.023, 2.787, 30.979], [1.992, 4.342, 28.982], [7.953, 5.57, 24.989], [7.875, 6.961, 27.111], [2.045, 8.292, 26.962], [2.084, 9.727, 24.874], [7.949, 5.602, 29.06], [7.978, 7.016, 30.984], [2.003, 8.329, 31.07], [2.083, 9.738, 29.108], [4.039, 11.067, 24.92], [4.006, 1.084, 27.002], [5.968, 2.775, 27.009], [5.886, 4.123, 24.882], [4.08, 11.096, 29.073], [4.106, 1.305, 30.917], [5.973, 2.793, 31.013], [5.989, 4.215, 29.104], [4.038, 5.56, 24.966], [4.107, 6.819, 26.989], [5.936, 8.304, 26.98], [5.915, 9.616, 24.975], [4.025, 5.581, 29.034], [3.999, 7.0, 30.978], [5.977, 8.37, 30.974], [5.902, 9.617, 28.959]]}, "run_times": ["r²SCAN+rVV10 relaxation of a strained layer in VASP, 2 runs (4 to 32 atoms): 65 to 1,623 s each on 16 vCPUs (AMD EPYC, Intel Xeon).", "r²SCAN and HSE06 levels of a strained layer in VASP, 2 runs (4 to 32 atoms): 246 to 2,275 s each on 16 vCPUs (AMD EPYC, Intel Xeon).", "r²SCAN levels of a strained layer, without and with spin–orbit coupling, in VASP, 2 runs (4 to 32 atoms): 62 to 681 s each on 16 vCPUs (AMD EPYC, Intel Xeon).", "r²SCAN relaxation of the superlattice in VASP (128 atoms): 2,325 s on 60 vCPUs (AMD EPYC)."]}